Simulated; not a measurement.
{"formula": "Na2SrCdAs2", "space_group": "Pmc2_1", "property": "spin–orbit splittings at the band edges", "method": {"name": "r²SCAN with spin–orbit coupling", "program": "dft", "known_error": "In our tests on 11 semiconductors with no atom heavier than tellurium, r²SCAN's split-off energies were typically 5% under the measured ones (in Carrier and Wei, arXiv:cond-mat/0403409), while its gaps are usually too narrow, and its spin splittings have had only one test against measurement (Sakano et al., arXiv:1205.3005)."}, "notes": ["The bands, and so the gap, were made self-consistent with spin–orbit coupling, with no atom moved.", "Coordinates of k are in the reciprocal axes of the conventional cell."], "caution": "The crystal's structure or ground state is in some doubt; see the notes after the results.", "values": {"r²SCAN_gap_without_the_coupling_eV": 0.55, "r²SCAN_gap_with_the_coupling_eV": 0.49, "valence_top_at": "near k = (0.01, 0.01, 0.01)", "conduction_bottom_at": "Γ", "valence_split_off_energy_eV": 0.24, "valence_spin_splitting_meV": 13, "valence_spin_splitting_coefficient_α_eV_Å": 0.65, "conduction_spin_splitting_meV": 0, "conduction_spin_splitting_coefficient_α_eV_Å": "under 0.05"}, "structure": {"cell": {"a": 4.495, "b": 8.624, "c": 7.629}, "sites": [["Na", "2a", 0, 0.1665, 0], ["Na", "2b", 0.5, 0.0782, 0.3256], ["Sr", "2a", 0, 0.436, 0.3711], ["Cd", "2b", 0.5, 0.3067, 0.7135], ["As", "2a", 0, 0.1522, 0.6167], ["As", "2b", 0.5, 0.378, 0.0817]], "relaxed_in": "r²SCAN+rVV10", "starting_structure": "a calculated one, made by putting other elements into a structure from the Materials Project or the Crystallography Open Database and relaxing it with the learned potential PET-OMat"}, "ground_state": {"method": "r²SCAN+rVV10", "program": "dft", "energy_above_hull_meV_per_atom": 0, "magnetic_order": "none"}, "notes_on_the_results": {"notes": ["Without the coupling, the valence edge at Γ has three levels within 275 meV. With it, the second pair of levels there lies 122 meV lower than the first, and the third 394 meV lower. That fits one threefold level which the crystal field has split, with a split-off energy of 243 meV, though the levels' orbitals weren't examined.", "Without the coupling, the conduction edge isn't a threefold level that lies clear of the other bands, so it gets no split-off energy.", "Spins at the valence edge: the band's two branches lie 13 meV apart. The edge lies 0.012 Å⁻¹ from Γ, where time reversal makes them meet, and 2.0 meV higher than the band there. Near Γ they part by 2αk, with a linear coefficient α of 0.65 eV Å along [1 0 0] and next to nothing across it. The edge's offset is partly in a direction with less splitting, and parts the levels only as 0.010 Å⁻¹ would at the largest α. The spins keep mostly to one axis, along [0 1 0]. Their component along it makes up 100% of their squared length, with each direction of k weighted by its splitting squared. Rashba's pattern makes up 51% of the spins' squared length, with the same weights.", "Spins at the conduction edge: the band's two branches lie within 1 meV of each other. Near Γ they have no splitting that is linear in k, or one with a coefficient under 0.05 eV Å. The fit gives about 0.020, which is too small to be resolved here.", "The remaining notes are on the crystal's structure and ground state.", "At its size, the gap in r²SCAN+rVV10 is typically 20 to 40% too narrow, by our tests, and can be under half the real one."]}, "run_times": {"this_property": ["r²SCAN single point, 2 runs (12 atoms): 15 s (45 k-points) and 33 s (144 k-points) on 4 vCPUs (Intel Xeon).", "r²SCAN single point with band energies (12 atoms, 72 k-points, bands at 111 k-points): 21 s on 16 vCPUs (Intel Xeon).", "r²SCAN single point with band energies (12 atoms, 72 k-points, bands at 4 k-points): 23 s on 4 vCPUs (Intel Xeon).", "r²SCAN+SOC single point with band energies (12 atoms, 54 k-points, with a search for the band edges over many further k-points): 1.9 min on 16 vCPUs (Intel Xeon).", "Together these used 42 vCPU-minutes."]}}